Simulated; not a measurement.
{"material": "amorphous SiO₂/largely crystalline HfO₂ with an oxide layer of 75% Y and 25% Sc", "family": "dipole layers between amorphous silica and largely crystalline hafnia", "design": {"dopant": "Y", "codopant": "Sc", "share": 25}, "added_cations_1e14_per_cm2": {"Sc": 1.81, "Y": 5.44}, "method": "Learned potentials made this structure. NEP89 quenched the two films, and PET-MAD relaxed them, and then, with every mass set to 25 u, melted the middle of the stack at 5000 K, held it at 3200 K for 4.5 ps, cooled it to 1400 K in 9 ps and then to 100 K, and relaxed it. r²SCAN at 500 eV (PAW, Γ point, dipole correction) then relaxed it for up to 12 steps, towards 0.12 eV/Å. Atoms tagged 0 stayed where the potentials put them, and those tagged 2 moved as one body. The undoped stacks' and crystalline oxides' values were calculated beforehand in the DFT code, with the same PAW files. A threshold shift is the vacuum step of a blank, which is the same stack with a layer of HfO₂, less this stack's.", "check_against_measurements": "This method missed its check: for six elements, differences between mean shifts were 0.32 V off, where 0.25 was allowed and predicting no change gives 0.44. That supports a large change's direction, and not its size. The other quantities are unchecked. Measured with Sc alone, in other stacks: −0.05 V for a whole film of its oxide, with fixed charge taken out (Adachi et al., ECS Transactions 11(4), 157, 2007). Measured with Y alone, in other stacks: −0.14 V for 0.1 nm of its oxide, and −0.22 V for 0.7 nm (Zheng et al., IEEE Transactions on Electron Devices, 2022).", "limits": "There is no silicon channel, gate metal or fixed charge, and the layer was put at the interface by hand. The potentials have no explicit long-range electrostatics. PET-MAD's energies favour large dipoles more than r²SCAN's do, so it probably exaggerates differences between layers. The slab's free faces can set its gap. The melt's height is fixed by an assumed volume for each oxide, which the added thickness mostly repeats.", "note": "This is one small glass. Its step scatters from glass to glass by 0.6 to 1.2 V, depending on the layer, so only the mean of many is a prediction. A state's shares are as the DFT code divides it among the atoms, and another division would give other shares.", "zero_of_the_shifts": "The blank only adds HfO₂ to HfO₂, which should shift nothing, yet its vacuum step lies 0.26 ± 0.05 V from that of the stack with no layer, for an unknown cause. So the zero of these shifts is unsure by about that much, and those from the blank were mostly more negative than the measured ones.", "threshold_shift_of_all_cells_V": {"mean": -0.371, "standard_error": 0.071, "cells": 128, "mean_from_the_stack_with_no_layer": -0.106}, "r2SCAN": {"vacuum_step_hafnia_less_silica_eV": -0.898, "slab_gap_eV": 3.859, "highest_filled_state_shares": {"O": 0.92, "Si": 0.0, "Hf": 0.01, "Y": 0.01, "Sc": 0.05}, "lowest_empty_state_shares": {"O": 0.35, "Si": 0.0, "Hf": 0.49, "Y": 0.03, "Sc": 0.12}, "threshold_shift_V": -0.879, "largest_force_left_eV_per_angstrom": 0.093, "dopants": {"Sc": {"effective_coordination_number": 3.98, "oxygen_bond_angstrom": 2.031, "share_of_its_oxygens_on_Si": 0.44, "share_of_its_oxygens_on_Hf": 0.56}, "Y": {"effective_coordination_number": 5.08, "oxygen_bond_angstrom": 2.254, "share_of_its_oxygens_on_Si": 0.6, "share_of_its_oxygens_on_Hf": 0.5}}, "Si_O_Si_bridges": 40, "oxygens_on_one_Si": 16, "O_O_bonds": 0}, "structure_from_the_learned_potentials": {"cell_angstrom": [10.5, 10.5, 30.0], "elements": "O O Si O Si Si Si O O O O Si O O O O O O O Si O Si O Si O Si Si O O Si O Si O O O O O Si O O Si O Si Si O O Si O O O O Si Si O O O Si O Si O O O O O O O O Si O Si Si O O O O O Hf O O Hf Hf Hf O O Hf O O O O O Hf O O Hf Hf Hf Hf O O O O O Hf O Hf O O O Hf O O O O O O O Hf Hf Hf Hf Hf O Hf Hf O O O O O O Hf O O Hf O O O Hf O O Hf O O O Y O O Y O O O O Y O O Y O O O Sc Sc O Y Y", "tags": "10101110010010010110101010010010010000111011101000000100111001110110001011212111111121122221121212111121122121122222111111212111111121111221111111111111111111111111", "positions_angstrom": [[3.32, 1.319, 10.338], [4.858, 1.587, 7.948], [5.134, 7.025, 9.811], [4.294, 5.002, 7.026], [0.18, 2.8, 13.674], [3.766, 1.213, 11.904], [3.679, 6.941, 12.169], [9.667, 4.363, 6.43], [8.791, 8.791, 8.574], [3.807, 2.663, 12.641], [9.619, 6.216, 8.094], [8.195, 3.984, 7.051], [4.506, 6.14, 11.023], [8.882, 0.385, 5.479], [7.023, 5.058, 6.695], [7.714, 4.96, 13.467], [2.601, 3.229, 6.214], [4.482, 9.768, 14.598], [9.413, 2.635, 10.591], [2.325, 1.642, 6.315], [2.334, 6.184, 12.778], [7.65, 1.052, 6.325], [4.644, 7.086, 13.503], [9.894, 7.629, 8.83], [5.496, 7.798, 18.533], [5.708, 5.776, 7.283], [1.197, 8.036, 6.554], [5.366, 0.826, 11.776], [0.794, 8.129, 8.152], [0.125, 5.529, 7.0], [6.177, 8.123, 10.367], [8.999, 10.402, 8.579], [2.305, 1.253, 7.918], [2.845, 0.277, 12.887], [0.942, 1.291, 5.572], [7.701, 0.554, 7.877], [5.988, 5.991, 8.87], [3.509, 1.893, 8.825], [9.648, 9.144, 12.748], [7.389, 8.207, 13.54], [6.591, 1.862, 12.076], [0.524, 9.231, 5.702], [9.004, 8.121, 13.859], [2.856, 9.934, 14.347], [3.055, 8.272, 11.523], [8.339, 3.732, 8.648], [3.338, 3.031, 14.176], [3.242, 3.494, 8.834], [4.696, 9.592, 7.391], [5.389, 7.23, 6.621], [7.774, 2.646, 6.272], [4.857, 0.524, 6.69], [4.173, 8.086, 7.298], [8.618, 5.087, 11.032], [3.883, 7.493, 8.792], [3.593, 0.827, 5.706], [8.236, 3.701, 10.266], [2.132, 0.135, 15.693], [9.028, 5.205, 12.648], [1.544, 5.079, 7.66], [6.196, 0.616, 5.791], [6.884, 3.013, 10.934], [6.678, 9.544, 16.067], [9.942, 7.635, 10.44], [0.556, 6.672, 5.933], [9.376, 0.117, 10.188], [10.223, 4.145, 12.888], [10.387, 0.167, 6.059], [2.803, 8.039, 6.438], [2.924, 4.26, 7.429], [9.385, 1.275, 11.424], [10.269, 0.291, 7.669], [4.951, 2.774, 21.226], [0.455, 4.462, 20.517], [6.033, 4.539, 22.697], [2.41, 6.492, 18.296], [1.758, 6.286, 23.674], [4.964, 6.279, 21.256], [6.691, 2.834, 16.23], [1.438, 6.224, 20.018], [5.706, 8.052, 14.927], [3.134, 0.991, 17.56], [5.378, 4.873, 18.03], [8.417, 7.998, 21.731], [9.443, 1.037, 23.452], [1.985, 9.584, 18.042], [8.436, 1.051, 21.622], [6.031, 1.039, 22.705], [8.229, 2.787, 23.799], [3.088, 8.037, 23.636], [6.921, 6.292, 22.079], [10.446, 1.501, 12.619], [4.582, 10.092, 17.676], [1.758, 9.783, 23.678], [4.048, 8.039, 21.807], [6.922, 2.788, 22.08], [1.406, 2.729, 19.975], [8.227, 6.281, 23.794], [7.533, 6.265, 20.02], [8.01, 8.03, 17.981], [3.073, 8.247, 20.021], [9.818, 2.825, 19.003], [9.445, 4.537, 23.439], [4.034, 4.465, 14.554], [6.392, 3.032, 18.187], [3.084, 1.035, 23.625], [0.007, 2.779, 22.736], [4.492, 2.39, 17.943], [6.922, 9.789, 22.082], [8.422, 4.571, 21.737], [2.516, 6.273, 21.807], [8.227, 9.783, 23.805], [0.006, 6.285, 22.738], [0.005, 9.783, 22.747], [6.031, 8.039, 22.706], [0.718, 4.532, 24.512], [3.991, 4.527, 21.737], [3.999, 1.035, 21.765], [6.583, 9.55, 18.101], [8.976, 4.565, 19.767], [6.832, 6.282, 17.914], [2.889, 0.992, 19.715], [9.443, 8.037, 23.448], [9.048, 7.94, 19.776], [3.086, 4.539, 23.624], [9.975, 9.612, 19.006], [0.396, 1.0, 20.407], [2.499, 9.877, 21.839], [7.201, 1.02, 18.259], [7.388, 3.011, 20.046], [3.582, 8.137, 18.008], [4.994, 9.807, 21.237], [0.718, 1.037, 24.521], [8.976, 0.898, 19.477], [9.824, 0.911, 17.305], [3.997, 7.473, 16.127], [2.902, 4.389, 19.876], [1.757, 2.784, 23.672], [0.717, 8.031, 24.519], [0.534, 7.995, 20.585], [1.438, 9.752, 20.041], [1.926, 5.163, 16.037], [10.006, 6.256, 19.095], [2.473, 2.698, 21.794], [5.891, 1.017, 15.298], [1.732, 2.941, 14.085], [9.601, 6.696, 13.1], [1.036, 7.958, 12.156], [7.99, 4.566, 17.928], [7.556, 9.676, 20.034], [3.908, 2.0, 15.322], [7.902, 0.83, 11.997], [6.269, 4.414, 14.793], [6.548, 6.441, 15.895], [1.731, 2.625, 17.854], [0.212, 9.614, 16.592], [9.86, 2.612, 15.033], [9.552, 8.344, 15.323], [6.453, 2.349, 13.597], [10.304, 2.708, 16.936], [2.792, 6.308, 14.816], [1.989, 8.556, 14.202], [7.993, 8.778, 11.221], [3.22, 4.468, 17.608]]}, "structure_after_r2SCAN": {"cell_angstrom": [10.5, 10.5, 30.0], "elements": "O O Si O Si Si Si O O O O Si O O O O O O O Si O Si O Si O Si Si O O Si O Si O O O O O Si O O Si O Si Si O O Si O O O O Si Si O O O Si O Si O O O O O O O O Si O Si Si O O O O O Hf O O Hf Hf Hf O O Hf O O O O O Hf O O Hf Hf Hf Hf O O O O O Hf O Hf O O O Hf O O O O O O O Hf Hf Hf Hf Hf O Hf Hf O O O O O O Hf O O Hf O O O Hf O O Hf O O O Y O O Y O O O O Y O O Y O O O Sc Sc O Y Y", "tags": "10101110010010010110101010010010010000111011101000000100111001110110001011212111111121122221121212111121122121122222111111212111111121111221111111111111111111111111", "positions_angstrom": [[3.293, 1.276, 10.298], [4.858, 1.587, 7.948], [5.101, 6.988, 9.806], [4.294, 5.002, 7.026], [0.14, 2.75, 13.575], [3.725, 1.133, 11.852], [3.584, 6.825, 12.057], [9.667, 4.363, 6.43], [8.791, 8.791, 8.574], [3.742, 2.582, 12.585], [9.619, 6.216, 8.094], [8.195, 3.984, 7.051], [4.429, 6.03, 10.927], [8.882, 0.385, 5.479], [7.023, 5.058, 6.695], [7.765, 4.819, 13.462], [2.601, 3.229, 6.214], [4.396, 9.657, 14.462], [9.348, 2.591, 10.581], [2.325, 1.642, 6.315], [2.232, 6.083, 12.643], [7.65, 1.052, 6.325], [4.557, 6.942, 13.371], [9.894, 7.629, 8.83], [5.407, 7.677, 18.345], [5.708, 5.776, 7.283], [1.197, 8.036, 6.554], [5.321, 0.742, 11.714], [0.794, 8.129, 8.152], [0.125, 5.529, 7.0], [6.103, 8.092, 10.404], [8.999, 10.402, 8.579], [2.305, 1.253, 7.918], [2.769, 0.181, 12.77], [0.942, 1.291, 5.572], [7.701, 0.554, 7.877], [5.988, 5.991, 8.87], [3.509, 1.893, 8.825], [9.583, 9.081, 12.725], [7.331, 8.088, 13.401], [6.535, 1.792, 12.001], [0.524, 9.231, 5.702], [8.934, 8.012, 13.787], [2.78, 9.843, 14.225], [2.99, 8.176, 11.429], [8.339, 3.732, 8.648], [3.275, 2.924, 14.121], [3.242, 3.494, 8.834], [4.696, 9.592, 7.391], [5.389, 7.23, 6.621], [7.774, 2.646, 6.272], [4.857, 0.524, 6.69], [4.173, 8.086, 7.298], [8.553, 5.048, 11.004], [3.883, 7.493, 8.792], [3.593, 0.827, 5.706], [8.183, 3.662, 10.248], [2.046, 0.076, 15.526], [9.03, 5.127, 12.597], [1.544, 5.079, 7.66], [6.196, 0.616, 5.791], [6.818, 2.949, 10.864], [6.608, 9.413, 15.881], [9.906, 7.599, 10.428], [0.556, 6.672, 5.933], [9.386, 0.084, 10.174], [10.266, 4.097, 12.752], [10.387, 0.167, 6.059], [2.803, 8.039, 6.438], [2.924, 4.26, 7.429], [9.347, 1.225, 11.394], [10.269, 0.291, 7.669], [4.87, 2.653, 20.973], [0.377, 4.353, 20.314], [5.94, 4.417, 22.458], [2.343, 6.372, 18.074], [1.665, 6.163, 23.435], [4.877, 6.155, 21.007], [6.642, 2.714, 16.075], [1.364, 6.113, 19.787], [5.619, 7.932, 14.768], [3.073, 0.891, 17.367], [5.303, 4.755, 17.767], [8.323, 7.876, 21.496], [9.35, 0.915, 23.213], [1.92, 9.468, 17.829], [8.348, 0.936, 21.385], [5.938, 0.916, 22.466], [8.136, 2.664, 23.56], [2.995, 7.915, 23.396], [6.828, 6.169, 21.84], [10.431, 1.424, 12.56], [4.517, 9.979, 17.465], [1.665, 9.66, 23.439], [3.962, 7.916, 21.581], [6.828, 2.666, 21.84], [1.327, 2.626, 19.759], [8.134, 6.159, 23.555], [7.455, 6.149, 19.798], [7.917, 7.911, 17.778], [2.976, 8.114, 19.799], [9.758, 2.729, 18.78], [9.352, 4.415, 23.2], [3.943, 4.357, 14.542], [6.31, 2.923, 18.007], [2.991, 0.913, 23.386], [-0.086, 2.657, 22.497], [4.43, 2.271, 17.789], [6.828, 9.667, 21.843], [8.328, 4.455, 21.504], [2.434, 6.15, 21.576], [8.134, 9.661, 23.566], [-0.087, 6.162, 22.499], [-0.088, 9.661, 22.508], [5.938, 7.917, 22.467], [0.625, 4.41, 24.273], [3.902, 4.404, 21.506], [3.909, 0.913, 21.527], [6.497, 9.422, 17.916], [8.908, 4.457, 19.548], [6.757, 6.173, 17.722], [2.815, 0.868, 19.51], [9.35, 7.915, 23.209], [8.977, 7.83, 19.551], [2.993, 4.417, 23.385], [9.904, 9.499, 18.757], [0.315, 0.887, 20.168], [2.422, 9.747, 21.609], [7.121, 0.895, 18.028], [7.331, 2.885, 19.825], [3.504, 8.026, 17.809], [4.913, 9.684, 20.979], [0.625, 0.915, 24.282], [8.91, 0.796, 19.226], [9.759, 0.847, 17.082], [3.914, 7.322, 15.951], [2.818, 4.277, 19.638], [1.664, 2.662, 23.433], [0.624, 7.909, 24.28], [0.445, 7.886, 20.365], [1.355, 9.636, 19.821], [1.747, 5.042, 15.864], [9.933, 6.142, 18.876], [2.394, 2.586, 21.565], [5.851, 0.897, 15.202], [1.672, 2.813, 14.056], [9.58, 6.621, 13.04], [0.972, 7.904, 12.077], [7.912, 4.467, 17.723], [7.498, 9.563, 19.812], [3.853, 1.871, 15.232], [7.855, 0.776, 11.939], [6.221, 4.319, 14.703], [6.476, 6.356, 15.712], [1.671, 2.521, 17.644], [0.141, 9.535, 16.411], [9.717, 2.597, 14.863], [9.447, 8.201, 15.258], [6.371, 2.28, 13.51], [10.264, 2.656, 16.738], [2.666, 6.186, 14.682], [1.896, 8.473, 14.106], [7.942, 8.734, 11.184], [3.147, 4.353, 17.37]]}, "run_times": ["melt and quench of 2 cells with the learned potential PET-MAD, 64 runs (164 atoms): 2,374 to 6,176 s each on 4 vCPUs (AMD EPYC, Intel Xeon).", "r²SCAN relaxation, 128 runs (164 atoms): 116 to 1,543 s each on 16 vCPUs (AMD EPYC, Intel Xeon).", "HSE06 single point, 4 runs (164 atoms): 417 to 856 s each on 16 vCPUs (AMD EPYC, Intel Xeon)."]}